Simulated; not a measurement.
{"formula": "Y3Al5O12", "space_group": "Ia-3d", "property": "a dopant's or impurity's charge states, levels and formation energy", "of": {"defect": "C on Y's site"}, "series": ["Guests on Y's site in Y3Al5O12 (Ia-3d)", "C on Y's site in different crystals"], "results": {"r²SCAN": {"method": {"name": "r²SCAN supercell at one k-point, searched from several starting structures in PBEsol, corrected for its size, and set against HSE06's band edges, with the energies of the states that are stable or nearly so from a larger supercell of 160 atoms", "program": "VASP 6.6.1 for the supercells and the alignment of the band edges, and our DFT code for the host's permittivities, gap in HSE06 and competing phases, with our own scripts for the search, the relaxations and the size correction", "known_error": "As it's run here, 16 levels of single donors were 0.12 eV from measured ones on average, or 39% of their mean depth. It gave no value for 4 more, which may be the harder ones. The tests of the method as it's run here weren't blind: the calculation, and our rules for which values count, were refined after results on those cases had been seen, though nothing was fitted to them. With earlier builds and no larger supercell, a blind test missed our pass mark on 20 donors, whose depths were 0.15 eV from measured ones on average (75% of the mean depth). Formation energies were checked only for 8 interstitial 3d metals in Si, and were 0.43 eV (16%) from measured ones on average, and mostly too low.", "formation_energies": "They are VASP's, all lowered by 0.27 eV, which is our DFT code's difference from it on single points at a charge of +1, each with its own elements. That is because VASP's PAW files here are lighter. At a charge of −2 the shifted energy still lies about 0.23 eV below our DFT code's."}, "values": {"host_band_gap_in_HSE06_eV": 6.25, "stable_charges": null, "transition_levels": [{"charges": "+1/0", "above_valence_band_eV": 3.35, "below_conduction_band_eV": 2.9}, {"charges": "0/-1", "above_valence_band_eV": 4.11, "below_conduction_band_eV": 2.14}, {"charges": "-1/-2", "above_valence_band_eV": 4.87, "below_conduction_band_eV": 1.38}, {"charges": "-2/-3", "above_valence_band_eV": null, "below_conduction_band_eV": null}], "formation_energy_with_fermi_level_at_valence_band_top_eV": {"+1": 2.34, "0": 5.69, "-1": 9.8, "-2": 14.68, "-3": null}, "formation_energy_with_fermi_level_in_mid_gap_eV": 5.47, "growth_for_these_energies": {"favours_the_defect": "most", "chemical_potentials_from_elements_at_0_K_eV": {"C": 0.0, "Y": -6.61}, "in_equilibrium_with": ["elemental C", "solid Y₂(CO₃)₃ (structure by analogy)", "solid Al₂O₃ from the Materials Project"]}, "unpaired_electrons": {"+1": 0, "0": 1, "-1": 0, "-2": 1, "-3": 0}, "capture_of_a_carrier": {"charge_before": 0, "captures": "hole", "zero_phonon_line_eV": 3.35, "relaxation_energy_eV": 2.13, "mean_phonon_energy_meV": 80, "huang_rhys_factor": 26.7, "classical_barrier_to_nonradiative_capture_eV": 0.17, "emission_peak_if_radiative_eV": 1.22, "emission_width_at_300_K_eV": 1.02}}, "bader_charges": {"method": "Bader's partition of r²SCAN's density in our DFT code, on VASP's structures and spins, in units of e. They are usually much smaller than formal charges.", "by_the_cell's_charge": {"+1": {"guest": 2.36, "atom_that_it_replaces": 2.25, "nearest_neighbours": [{"element": "O", "count": 3, "mean_charge": -1.41, "in_the_perfect_crystal": -1.64}]}, "0": {"guest": 1.64, "atom_that_it_replaces": 2.25, "nearest_neighbours": [{"element": "O", "count": 3, "mean_charge": -1.43, "in_the_perfect_crystal": -1.64}]}, "−1": {"guest": 1.13, "atom_that_it_replaces": 2.25, "nearest_neighbours": [{"element": "O", "count": 2, "mean_charge": -1.46, "in_the_perfect_crystal": -1.64}]}, "−2": {"guest": 0.52, "atom_that_it_replaces": 2.25, "nearest_neighbours": [{"element": "O", "count": 1, "mean_charge": -1.5, "in_the_perfect_crystal": -1.64}]}, "−4": {"guest": -0.98, "atom_that_it_replaces": 2.25, "nearest_neighbours": [{"element": "O", "count": 1, "mean_charge": -1.41, "in_the_perfect_crystal": -1.64}]}, "−5": {"guest": -1.6, "atom_that_it_replaces": 2.25, "nearest_neighbours": [{"element": "Al", "count": 2, "mean_charge": 2.54, "in_the_perfect_crystal": 2.59}, {"element": "O", "count": 1, "mean_charge": -1.41, "in_the_perfect_crystal": -1.64}]}}}, "second_code": {"method": "Our DFT code repeated the stable states in r²SCAN as single points on VASP's structures and spins, with its own PAW files and its own energies of the elements. It then searched each for a lower electronic state, with the spin free and the atoms held. The structures, the band edges, any change in a larger supercell and any hydrogen-like estimate are taken from the first calculation, so those aren't checked.", "levels_above_valence_band": {"(+1/0)": {"VASP_eV": 3.35, "dft_eV": 3.52, "difference_as_percent_of_the_gap": 2.7}, "(0/−1)": {"VASP_eV": 4.11, "dft_eV": 4.13, "difference_as_percent_of_the_gap": 0.2}, "(−1/−2)": {"VASP_eV": 4.87, "dft_eV": 4.92, "difference_as_percent_of_the_gap": 0.7}}, "formation_energy_from_the_elements_in_mid_gap": {"VASP_eV": 12.35, "dft_eV": 12.08, "difference_as_percent": -2.2}, "search_by_charge": {"+1": "It found no state more than 0.05 eV lower.", "0": "It found no state more than 0.05 eV lower.", "−1": "It found no state more than 0.05 eV lower.", "−2": "It found no state more than 0.05 eV lower.", "−4": "It found no state more than 0.05 eV lower.", "−5": "It found no state more than 0.05 eV lower."}}, "g0w0": {"method": "Our DFT code ran G₀W₀ from r²SCAN, without spin–orbit coupling, on the host's own cell, with a k-mesh of 2×2×2, and on the defect's closed shells, with the supercell's 80 sites and one k-point. A closed shell's quasiparticle gives the level with the atoms held, and our own code corrects that for the cell's size, taking its charge as a point. VASP's energy of the relaxation that follows is added where an electron leaves, and subtracted where one arrives. A level that takes several electrons at once is the mean of its steps. These levels weren't converged in the cell's size or checked against measurements, and a d or f level can depend strongly on the functional from which G₀W₀ starts.", "host's_gap_eV": 7.38, "levels": {"(+1/0)": {"r²SCAN's_level_as_percent_of_HSE06's_gap": 54, "G₀W₀'s_level_above_its_valence_band_eV": 4.04, "as_percent_of_its_gap": 55, "steps": [{"from_charge": 1, "to_charge": 0, "G₀W₀'s_level_with_the_atoms_held_eV": 6.33, "r²SCAN's_relaxation_energy_eV": 2.25, "change_in_a_larger_supercell_eV": -0.03}]}, "(0/−1)": {"r²SCAN's_level_as_percent_of_HSE06's_gap": 66, "G₀W₀'s_level_above_its_valence_band_eV": 4.44, "as_percent_of_its_gap": 60, "steps": [{"from_charge": -1, "to_charge": 0, "G₀W₀'s_level_with_the_atoms_held_eV": 1.85, "r²SCAN's_relaxation_energy_eV": 2.6, "change_in_a_larger_supercell_eV": -0.01}]}, "(−1/−2)": {"r²SCAN's_level_as_percent_of_HSE06's_gap": 78, "G₀W₀'s_level_above_its_valence_band_eV": 5.83, "as_percent_of_its_gap": 79, "steps": [{"from_charge": -1, "to_charge": -2, "G₀W₀'s_level_with_the_atoms_held_eV": 7.79, "r²SCAN's_relaxation_energy_eV": 1.83, "change_in_a_larger_supercell_eV": -0.12}]}}}}, "HSE06": {"method": {"name": "HSE06 supercell at one k-point, with the atoms relaxed from where r²SCAN left them after a search in PBEsol, and corrected for its size, with r²SCAN's changes of energy in a larger supercell of 160 atoms", "program": "Our DFT code, after the semilocal runs in VASP 6.6.1, with our own scripts for the search, the relaxations and the size correction", "known_error": "As it's run here, 19 levels of single donors were 0.10 eV from measured ones on average, or 32% of their mean depth. It gave no value for 1 more, which may be the harder ones. The tests of the method as it's run here weren't blind: the calculation, and our rules for which values count, were refined after results on those cases had been seen, though nothing was fitted to them. With an earlier build of VASP, no larger supercell and the atoms held, a blind test missed our pass mark on 20 donors, whose depths were 0.13 eV from measured ones on average (59% of the mean depth)."}, "values": {"host_band_gap_eV": 6.28, "stable_charges": null, "transition_levels": [{"charges": "+1/0", "above_valence_band_eV": 3.67, "below_conduction_band_eV": 2.62}, {"charges": "0/-1", "above_valence_band_eV": 4.21, "below_conduction_band_eV": 2.07}, {"charges": "-1/-2", "above_valence_band_eV": 5.08, "below_conduction_band_eV": 1.21}, {"charges": "-2/-4", "above_valence_band_eV": null, "below_conduction_band_eV": null}, {"charges": "-4/-5", "above_valence_band_eV": null, "below_conduction_band_eV": null}], "capture_of_a_carrier": {"charge_before": 0, "captures": "hole", "zero_phonon_line_eV": 3.67, "relaxation_energy_eV": 2.45, "mean_phonon_energy_meV": 95, "huang_rhys_factor": 25.8, "classical_barrier_to_nonradiative_capture_eV": 0.15, "emission_peak_if_radiative_eV": 1.21, "emission_width_at_300_K_eV": 1.17}}}, "DD-RSH-CAM": {"method": {"name": "DD-RSH-CAM supercell at one k-point, with the atoms relaxed from where r²SCAN left them after a search in PBEsol, and also from where the other hybrid did, and corrected for its size, with r²SCAN's changes of energy in a larger supercell of 160 atoms", "program": "Our DFT code, after the semilocal runs in VASP 6.6.1, with our own scripts for the search, the relaxations and the size correction", "known_error": "As it's run here, 20 levels of single donors were 0.15 eV from measured ones on average, or 50% of their mean depth, and mostly too deep. The tests of the method as it's run here weren't blind: the calculation, and our rules for which values count, were refined after results on those cases had been seen, though nothing was fitted to them. With an earlier build of VASP, no larger supercell and the atoms held, a blind test missed our pass mark on 17 donors, whose depths were 0.19 eV from measured ones on average (79% of the mean depth)."}, "values": {"host_band_gap_eV": 8.08, "stable_charges": null, "transition_levels": [{"charges": "+1/0", "above_valence_band_eV": 4.96, "below_conduction_band_eV": 3.12}, {"charges": "0/-1", "above_valence_band_eV": 5.46, "below_conduction_band_eV": 2.61}, {"charges": "-1/-2", "above_valence_band_eV": 6.32, "below_conduction_band_eV": 1.76}, {"charges": "-2/-4", "above_valence_band_eV": null, "below_conduction_band_eV": null}, {"charges": "-4/-5", "above_valence_band_eV": null, "below_conduction_band_eV": null}], "capture_of_a_carrier": {"charge_before": 0, "captures": "hole", "zero_phonon_line_eV": 4.96, "relaxation_energy_eV": 2.65, "mean_phonon_energy_meV": 104, "huang_rhys_factor": 25.3, "classical_barrier_to_nonradiative_capture_eV": 0.51, "emission_peak_if_radiative_eV": 2.32, "emission_width_at_300_K_eV": 1.26}}}}, "agreement": "This defect has no settled list of stable charges in r²SCAN, HSE06 or DD-RSH-CAM, so the functionals aren't compared on those, or on whether it has donor or acceptor levels. Of the levels that can be compared, (+1/0) differs most: r²SCAN, HSE06 and DD-RSH-CAM put it 54%, 58% and 61% of the way up their gaps, and differ by 7% of the gap. Levels that aren't settled in r²SCAN, HSE06 and DD-RSH-CAM are left out of this comparison, and may differ more. These results aren't independent: the hybrids start from r²SCAN's structures and spins, or from each other's, and try no other charge, and r²SCAN takes HSE06's band edges.", "formation_energy_from_the_elements_in_mid_gap": {"about": "The guest comes from its element at 0 K, and any atom that it replaces returns to its own, so no compound limits their chemical potentials. The Fermi level is in the middle of HSE06's gap, and each method has its own lowest charge there. The elements have r²SCAN's structures and magnetic orders in each method, but for weak moments and moves worth under 0.05 eV, and any change that r²SCAN found in a larger supercell is added in each. Unless it's noted otherwise, the r²SCAN and rev-vdW-DF2 values are VASP's, shifted by our DFT code's difference from it on single points in r²SCAN. The HSE06 value comes from the same code and supercells as its levels, with no dispersion forces. The rev-vdW-DF2 value comes from single points in VASP on r²SCAN's structures and spins, at each charge within 0.5 eV of the lowest in r²SCAN. HSE06's and rev-vdW-DF2's formation energies haven't been checked against measurements. The shift of VASP's values is 0.27 eV downwards.", "r²SCAN": {"program": "VASP, shifted towards our DFT code", "charge": 1, "energy_eV": 12.08}, "HSE06": {"no_value": "It isn't settled in this method."}, "rev-vdW-DF2": {"program": "VASP, shifted towards our DFT code", "charge": 1, "energy_eV": 11.67}, "agreement": {"on_the_sign": "they agree", "spread_eV": 0.41, "spread_as_percent_of_the_mean_size": 3}}, "explaining_quantities": {"about": "These are for the first supercell, and the charges that came out stable, except those whose energy is only an estimate. Each functional relaxes from the last one's structure, and stops once it's predicted to gain under 8 meV more (16 in r²SCAN, after its first step), so distances may be a few hundredths of an Å off its own minimum, or still the last one's. One k-point can split bonds that should be equal, by as much as 6% for a soft centre in a narrow gap, and so a splitting of that size doesn't show a real distortion. A guest's move off its site may be false too. Orbitals are Kohn–Sham ones at the supercell's one k-point, which misses the band edges, and count from that functional's own valence-band top with no correction for the cell's charge, so they aren't transition levels. The nearest atoms needn't all be bonded.", "host_band_edges_on_r²SCAN's_structure_with_the_mean_potentials_aligned": {"r²SCAN": {"valence_band_top_eV": 0.0, "conduction_band_bottom_eV": 5.12}, "HSE06": {"valence_band_top_eV": -0.83, "conduction_band_bottom_eV": 5.42}}, "host_static_permittivity_in_r²SCAN_principal_values": [11.2, 11.2, 11.2], "r²SCAN": {"moments_and_shares": "within VASP's atomic spheres", "nearest_atoms_of_the_replaced_atom_Å": {"O": [2.31, 2.31, 2.31, 2.31, 2.44, 2.44, 2.44, 2.44]}, "by_charge": {"+1": {"is_settled": false, "nearest_atoms_Å": {"O": [1.29, 1.29, 1.31, 2.43], "Al": [2.48, 2.57, 2.86, 2.92]}, "guest_off_its_site_Å": 1.57, "largest_move_of_a_host_atom_Å": 0.67, "the_cell's_moment_μB": 0, "highest_filled_orbital": {"eV": 0.55, "percent_on_the_guest": 0}, "lowest_empty_orbital": {"eV": 4.06, "percent_on_the_guest": 55}}, "0": {"is_settled": false, "nearest_atoms_Å": {"O": [1.38, 1.4, 1.41, 2.77, 2.91], "Al": [2.52, 2.72, 2.83]}, "guest_off_its_site_Å": 1.3, "largest_move_of_a_host_atom_Å": 0.6, "the_cell's_moment_μB": 1, "moment_on_the_guest_μB": 0.46, "highest_filled_orbital": {"eV": 1.69, "percent_on_the_guest": 45}, "lowest_empty_orbital": {"eV": 5.09, "percent_on_the_guest": 56}}, "-1": {"is_settled": false, "nearest_atoms_Å": {"O": [1.4, 1.4, 2.7, 2.72, 2.87, 2.88], "Al": [2.31, 3.12]}, "guest_off_its_site_Å": 0.84, "largest_move_of_a_host_atom_Å": 0.31, "the_cell's_moment_μB": 0, "highest_filled_orbital": {"eV": 1.51, "percent_on_the_guest": 50}, "lowest_empty_orbital": {"eV": 4.91, "percent_on_the_guest": 66}}, "-2": {"is_settled": false, "nearest_atoms_Å": {"O": [1.34, 2.13, 2.39, 2.66, 2.74], "Al": [2.59], "Y": [2.64, 2.79]}, "guest_off_its_site_Å": 1.24, "largest_move_of_a_host_atom_Å": 0.28, "the_cell's_moment_μB": 1, "moment_on_the_guest_μB": 0.42, "highest_filled_orbital": {"eV": 2.42, "percent_on_the_guest": 57}, "lowest_empty_orbital": {"eV": 4.9, "percent_on_the_guest": 41}}, "-4": {"is_settled": false, "nearest_atoms_Å": {"O": [1.46, 2.72, 2.78, 2.86, 2.9], "Al": [1.9, 1.98], "Y": [2.43]}, "guest_off_its_site_Å": 2.58, "largest_move_of_a_host_atom_Å": 1.72, "the_cell's_moment_μB": 1, "moment_on_the_guest_μB": 0.38, "highest_filled_orbital": {"eV": 2.42, "percent_on_the_guest": 45}, "lowest_empty_orbital": {"eV": 4.3, "percent_on_the_guest": 43}}, "-5": {"is_settled": false, "nearest_atoms_Å": {"O": [1.62, 2.73, 2.9, 2.95, 2.99], "Al": [1.85, 1.92], "Y": [2.28]}, "guest_off_its_site_Å": 2.5, "largest_move_of_a_host_atom_Å": 1.78, "the_cell's_moment_μB": 0, "highest_filled_orbital": {"eV": 3.48, "percent_on_the_guest": 45}, "lowest_empty_orbital": {"eV": 5.4, "percent_on_the_guest": 0}}}}, "HSE06": {"moments_and_shares": "Hirshfeld's and Voronoi's, in our DFT code", "nearest_atoms_of_the_replaced_atom_Å": {"O": [2.3, 2.3, 2.31, 2.31, 2.44, 2.44, 2.44, 2.44]}, "by_charge": {"+1": {"is_settled": false, "nearest_atoms_Å": {"O": [1.28, 1.28, 1.3, 2.42], "Al": [2.48, 2.57, 2.86, 2.93]}, "guest_off_its_site_Å": 1.59, "largest_move_of_a_host_atom_Å": 0.67, "the_cell's_moment_μB": 0, "highest_filled_orbital": {"eV": 0.49, "percent_on_the_guest": 0}, "lowest_empty_orbital": {"eV": 5.62, "percent_on_the_guest": 48}}, "0": {"is_settled": false, "nearest_atoms_Å": {"O": [1.37, 1.39, 1.4, 2.75], "Al": [2.51, 2.71, 2.83, 2.92]}, "guest_off_its_site_Å": 1.32, "largest_move_of_a_host_atom_Å": 0.61, "the_cell's_moment_μB": 1, "moment_on_the_guest_μB": 0.6, "highest_filled_orbital": {"eV": 2.06, "percent_on_the_guest": 50}, "lowest_empty_orbital": {"eV": 6.26, "percent_on_the_guest": 55}}, "-1": {"is_settled": false, "nearest_atoms_Å": {"O": [1.38, 1.38, 2.73, 2.74, 2.89, 2.9], "Al": [2.31, 3.12]}, "guest_off_its_site_Å": 0.86, "largest_move_of_a_host_atom_Å": 0.32, "the_cell's_moment_μB": 0, "highest_filled_orbital": {"eV": 1.67, "percent_on_the_guest": 58}, "lowest_empty_orbital": {"eV": 6.43, "percent_on_the_guest": 61}}, "-2": {"is_settled": false, "nearest_atoms_Å": {"O": [1.29, 2.25, 2.38, 2.7, 2.78], "Y": [2.64], "Al": [2.65, 2.79]}, "guest_off_its_site_Å": 1.21, "largest_move_of_a_host_atom_Å": 0.28, "the_cell's_moment_μB": 1, "moment_on_the_guest_μB": 0.61, "highest_filled_orbital": {"eV": 2.93, "percent_on_the_guest": 62}, "lowest_empty_orbital": {"eV": 6.16, "percent_on_the_guest": 46}}, "-4": {"is_settled": false, "nearest_atoms_Å": {"O": [1.45, 2.72, 2.79, 2.86, 2.89], "Al": [1.9, 1.98], "Y": [2.44]}, "guest_off_its_site_Å": 2.6, "largest_move_of_a_host_atom_Å": 1.73, "the_cell's_moment_μB": 1, "moment_on_the_guest_μB": 0.56, "highest_filled_orbital": {"eV": 2.61, "percent_on_the_guest": 51}, "lowest_empty_orbital": {"eV": 5.43, "percent_on_the_guest": 55}}, "-5": {"is_settled": false, "nearest_atoms_Å": {"O": [1.61, 2.72, 2.9, 2.94, 2.99], "Al": [1.85, 1.91], "Y": [2.28]}, "guest_off_its_site_Å": 2.52, "largest_move_of_a_host_atom_Å": 1.79, "the_cell's_moment_μB": 0, "highest_filled_orbital": {"eV": 3.69, "percent_on_the_guest": 59}, "lowest_empty_orbital": {"eV": 6.56, "percent_on_the_guest": 0}}}}, "DD-RSH-CAM": {"moments_and_shares": "Hirshfeld's and Voronoi's, in our DFT code", "nearest_atoms_of_the_replaced_atom_Å": {"O": [2.3, 2.3, 2.3, 2.3, 2.46, 2.46, 2.46, 2.46]}, "by_charge": {"+1": {"is_settled": false, "nearest_atoms_Å": {"O": [1.26, 1.26, 1.29, 2.4], "Al": [2.47, 2.55, 2.86, 2.91]}, "guest_off_its_site_Å": 1.62, "largest_move_of_a_host_atom_Å": 0.67, "the_cell's_moment_μB": 0, "highest_filled_orbital": {"eV": 0.49, "percent_on_the_guest": 0}, "lowest_empty_orbital": {"eV": 7.91, "percent_on_the_guest": 45}}, "0": {"is_settled": false, "nearest_atoms_Å": {"O": [1.35, 1.37, 1.39, 2.73], "Al": [2.49, 2.69, 2.81, 2.9]}, "guest_off_its_site_Å": 1.36, "largest_move_of_a_host_atom_Å": 0.61, "the_cell's_moment_μB": 1, "moment_on_the_guest_μB": 0.61, "highest_filled_orbital": {"eV": 2.33, "percent_on_the_guest": 51}, "lowest_empty_orbital": {"eV": 8.41, "percent_on_the_guest": 2}}, "-1": {"is_settled": false, "nearest_atoms_Å": {"O": [1.35, 1.35, 2.77, 2.78, 2.93, 2.94], "Al": [2.28, 3.14]}, "guest_off_its_site_Å": 0.9, "largest_move_of_a_host_atom_Å": 0.32, "the_cell's_moment_μB": 0, "highest_filled_orbital": {"eV": 2.0, "percent_on_the_guest": 61}, "lowest_empty_orbital": {"eV": 8.44, "percent_on_the_guest": 0}}, "-2": {"is_settled": false, "nearest_atoms_Å": {"O": [1.26, 2.31, 2.41, 2.73, 2.8], "Y": [2.66], "Al": [2.67, 2.76]}, "guest_off_its_site_Å": 1.21, "largest_move_of_a_host_atom_Å": 0.31, "the_cell's_moment_μB": 1, "moment_on_the_guest_μB": 0.62, "highest_filled_orbital": {"eV": 3.28, "percent_on_the_guest": 63}, "lowest_empty_orbital": {"eV": 8.18, "percent_on_the_guest": 38}}, "-4": {"is_settled": false, "nearest_atoms_Å": {"O": [1.44, 2.72, 2.78, 2.87, 2.9], "Al": [1.91, 1.99], "Y": [2.46]}, "guest_off_its_site_Å": 2.6, "largest_move_of_a_host_atom_Å": 1.72, "the_cell's_moment_μB": 1, "moment_on_the_guest_μB": 0.57, "highest_filled_orbital": {"eV": 3.06, "percent_on_the_guest": 52}, "lowest_empty_orbital": {"eV": 7.5, "percent_on_the_guest": 53}}, "-5": {"is_settled": false, "nearest_atoms_Å": {"O": [1.6, 2.72, 2.9, 2.96, 2.99], "Al": [1.86, 1.92], "Y": [2.29]}, "guest_off_its_site_Å": 2.52, "largest_move_of_a_host_atom_Å": 1.79, "the_cell's_moment_μB": 0, "highest_filled_orbital": {"eV": 4.22, "percent_on_the_guest": 60}, "lowest_empty_orbital": {"eV": 8.36, "percent_on_the_guest": 0}}}}}, "structure": {"host": {"relaxed_in": "r²SCAN", "relaxed_by": "our DFT code", "cell": {"a": 12.01}, "sites": [["Y", "24c", 0.125, 0, 0.25], ["Al", "16a", 0, 0, 0], ["Al", "24d", 0.375, 0, 0.25], ["O", "96h", 0.0307, 0.0504, 0.649]], "starting_structure": "a measured one from the Crystallography Open Database"}, "defect_in_r²SCAN": {"supercell_vectors_Å": [[6.005, 6.005, -6.005], [6.005, 6.005, 6.005], [6.005, -6.005, -6.005]], "the_16_nearest_atoms_from_the_guest_by_charge_Å": {"+1, not settled": [["O", 0.03, 1.15, -0.58], ["O", -0.93, -0.88, -0.15], ["O", 0.81, -0.24, 1.0], ["O", -1.61, 0.96, 1.53], ["Al", -1.12, -0.83, 2.05], ["Al", -1.18, 2.25, 0.41], ["Al", -2.41, -0.69, -1.39], ["Al", 2.18, 0.8, 1.77], ["O", -1.42, -0.07, -2.63], ["O", 2.51, 0.53, -1.87], ["O", -0.38, -2.51, 2.04], ["O", 2.46, -2.06, -0.53], ["O", 2.69, 1.87, 0.5], ["Al", 2.29, 2.24, -1.32], ["Y", 2.08, -2.34, 1.67], ["O", -3.53, 0.42, -0.63]], "0, not settled": [["O", 0.11, -0.4, 1.31], ["O", 1.17, 0.12, -0.76], ["O", -0.6, 1.28, -0.11], ["Al", 1.2, 2.12, -0.64], ["Al", 1.26, 0.57, 2.34], ["O", 1.81, 1.75, 1.16], ["Al", 2.53, -1.14, -0.56], ["O", 1.59, -2.44, 0.05], ["Al", -1.96, 1.96, 0.91], ["O", -2.38, -1.7, 0.65], ["O", -2.34, -0.33, -1.94], ["O", -2.52, 0.7, 1.99], ["O", 0.52, 2.24, -2.39], ["Al", -2.1, -1.11, 2.34], ["Y", -1.92, 1.87, -2.19], ["O", -0.1, -1.4, -3.23]], "-1, not settled": [["O", 0.88, 1.0, -0.43], ["O", 0.88, -1.0, 0.44], ["Al", 2.31, 0.01, 0.01], ["O", -0.57, -0.37, -2.61], ["O", -0.57, 0.39, 2.64], ["O", -1.14, -2.6, -0.36], ["O", -1.14, 2.62, 0.39], ["Al", 0.58, -3.06, -0.05], ["Al", 0.57, 3.09, 0.07], ["O", -2.82, 0.69, -1.32], ["O", -2.82, -0.67, 1.35], ["O", 1.24, -2.62, -1.79], ["O", 1.24, 2.64, 1.81], ["Y", 0.59, 1.47, -3.07], ["Al", 0.65, -1.51, -3.03], ["Y", 0.59, -1.45, 3.1]], "-2, not settled": [["O", 1.32, 0.21, 0.15], ["O", -0.66, 1.69, 1.11], ["O", -0.19, -1.35, -1.96], ["Al", 1.04, 2.26, 0.73], ["Y", 0.96, 0.55, -2.4], ["O", -2.55, -0.28, -0.69], ["O", 0.51, 2.46, -1.09], ["Y", -1.89, 1.9, -0.8], ["Al", 2.52, -1.06, 0.76], ["O", 1.52, -2.28, 1.38], ["Al", -1.97, -0.95, -2.31], ["O", -1.35, 0.85, -2.76], ["O", -0.17, -0.55, 3.25], ["O", 1.66, 1.73, 2.47], ["O", -2.43, -1.6, 1.97], ["Al", -3.37, -0.95, 0.68]], "-4, not settled": [["O", -0.91, 0.14, 1.13], ["Al", -0.91, 0.65, -1.53], ["Al", 0.85, 0.65, 1.67], ["Y", 0.69, -2.33, 0.12], ["O", 1.26, -1.15, 2.12], ["O", 0.08, 2.45, 1.31], ["O", -1.91, -2.09, 0.44], ["O", -2.06, 1.86, -0.84], ["O", -2.11, -0.57, -2.04], ["O", 2.52, 1.03, 1.27], ["O", 0.15, 1.31, -2.72], ["Al", -2.44, -0.85, 1.67], ["O", 1.81, -1.81, -1.72], ["Y", -2.31, 2.02, 1.57], ["O", -0.62, -2.96, -1.73], ["Al", -2.41, -2.37, -1.35]], "-5, not settled": [["O", -1.03, 0.17, 1.23], ["Al", -0.94, 0.71, -1.42], ["Al", 0.73, 0.74, 1.61], ["Y", 0.56, -2.2, 0.17], ["O", 1.2, -1.08, 2.2], ["O", -0.06, 2.56, 1.37], ["O", -2.05, -2.05, 0.49], ["O", 2.43, 1.12, 1.33], ["O", -2.15, 1.93, -0.8], ["O", 1.73, -1.76, -1.7], ["O", -2.19, -0.49, -1.99], ["O", 0.03, 1.38, -2.7], ["Al", -2.52, -0.78, 1.71], ["O", -0.72, -2.91, -1.71], ["Y", -2.38, 2.06, 1.59], ["Al", -2.5, -2.3, -1.3]]}}}, "notes": {"on all the methods": ["Charges from +1 to −5 were calculated, in a supercell of 80 atoms whose images lie 10.4 Å apart. There, at one mean-value k-point, away from Γ, VASP relaxed 123 defect structures with PBEsol, and then, with r²SCAN, the best at each charge that the defect held. A relaxation stops, often at its first step in the second functional, once it is predicted to gain under 4 meV more in the first or 8 meV in the second (16 after its first step), and that gain is counted. One that runs out of steps may have up to 50 meV left. The size correction (after Kumagai and Oba) uses a static permittivity of 11.2. Of the structures in PBEsol, 76 began from random distortions, at charges of +1, 0, −1, −2, −3, −4 and −5, and ten of these came to no usable end. Where PBEsol left other forms near the best there, the lowest few were relaxed in r²SCAN too. Last, eleven in PBEsol began from the best structure of a nearby charge. That stage, with its finds carried to nearby charges, lowered the first supercell's own state by 0.56 eV at +1 and 0.47 eV at 0. Since the first supercell's size can decide between close structures, one more of them, at a charge of −2, was relaxed in r²SCAN in a larger one too. No clearly lower state came of that.", "At a charge of −4 it has moved so far that it is really an interstitial beside a vacancy.", "Only the nearest neighbours are listed, so longer bonds may be left out.", "Every value leaves out spin–orbit coupling, which in r²SCAN hardly changes the host's gap.", "The host was relaxed with its symmetry kept. On a coarser k-mesh that both codes took, VASP's gap with the supercell's PAW files differs from our DFT code's in HSE06 by +0.012 eV (+0.2%).", "DD-RSH-CAM's share of exact exchange comes from the electronic permittivity in r²SCAN, and wasn't made self-consistent. Fitted to the screening in the random-phase approximation on r²SCAN's bands, its inverse range is 1.45 Å⁻¹.", "The search can still miss a lower structure. In 91 settled defects of a random sample, twelve further random starting structures at each charge that they held lowered the least energy at some Fermi level by over 0.1 eV in 11, in r²SCAN's first supercell. The median of those falls was 0.4 eV (17% of the gap), and the largest 1.9 eV. Counting unstable charges too, 27 of 424 states fell by over 0.1 eV. This record's values include no such further random structures.", "At a charge of 0, the stage with random starts replaced the search's earlier state, for a gain of under 0.5 eV. That earlier state didn't go on to any larger supercell or hybrid, where it could be the lower. ", "To scale any error here, 0.1 eV is 1.6% of this crystal's gap in HSE06. The tests and other runs of ours that the methods' notes cite mostly used earlier builds of the programs."], "on r²SCAN": ["Aligned by the mean electrostatic potential, HSE06's valence-band top lies 0.83 eV below r²SCAN's, and its conduction-band bottom 0.31 eV above r²SCAN's, whose gap is 5.12 eV with the supercell's settings. Unless it is said below, a deep level stays put while those edges move, so its depth changes by that edge's shift.", "With r²SCAN, VASP also relaxed the states that are stable or nearly so in a larger supercell, of 160 atoms whose images lie 12.0 Å apart, and corrected them likewise. That changed their energies by +0.09 eV at +1, +0.06 eV at 0, +0.05 eV at −1, −0.07 eV at −2, −0.11 eV at −3, −0.40 eV at −4 and −0.46 eV at −5. The results include those changes, while the structures and the relaxation that follows a capture are the first cell's. Any other charge takes the change of the nearest one that was repeated. Counting from the valence-band top, the first cell alone gave (+1/0) at 3.38 eV; (0/−1) at 4.12 eV; (−1/−2) at 4.99 eV; (−2/−4) at 5.74 eV; (−4/−5) at 5.95 eV. Not all of that is settled. A still larger cell might move (−1/−2) and (−2/−4) by up to as much again, either way.", "At a charge of +1, it has 3 O at 1.30 Å, where Y had 8 O at 2.31 to 2.44 Å (of which 5 O are now 2.99 to 4.06 Å away), and lies 1.6 Å off the site. At a charge of 0, with one unpaired electron and 69% of the atoms' spin on one C, it has 3 O at 1.38 to 1.41 Å, where Y had 8 O at 2.31 to 2.44 Å (of which 5 O are now 2.91 to 3.82 Å away), and lies 1.3 Å off the site. At a charge of −1, it has 2 O at 1.40 Å, where Y had 8 O at 2.31 to 2.44 Å (of which 6 O are now 2.70 to 3.19 Å away), and lies 0.8 Å off the site. At a charge of −2, with one unpaired electron and 68% of the atoms' spin on one C, it has 3 O at 1.34 to 2.39 Å, where Y had 8 O at 2.31 to 2.44 Å (of which 5 O are now 2.66 to 3.60 Å away), and lies 1.2 Å off the site. At a charge of −4, with one unpaired electron and 58% of the atoms' spin on one C, it has 1 O at 1.46 Å, where Y had 8 O at 2.31 to 2.44 Å (of which 7 O are now 3.00 to 4.96 Å away), and lies 2.6 Å off the site, and 2 O atoms have moved 1.3 to 1.7 Å away from the defect's site.", "At a charge of 0 the defect can capture a hole from the valence-band top, which frees 3.35 eV. The atoms then move, by 2.0 amu^½ Å in mass-weighted distance, and give 2.13 eV to phonons, so the emission peaks at 1.22 eV. Of that relaxation, 0.39 eV is the correction for the cell's size, mostly for the ions' polarisation beyond it. The motion and its forces are only those within the cell. By the forces that set off that motion, the phonons' mean energy is 80 meV, and so the Huang–Rhys factor is 27. That makes the band 0.97 eV wide at half its height in the cold, and 1.02 eV at 300 K. The two states' parabolas cross 0.17 eV up, which is the classical barrier to capture without light. Any error in HSE06's gap passes into these energies. Stiff modes rule the phonons' mean energy, so the Huang–Rhys factor is a lower bound. The hole is taken from its band's edge, though by this method it first traps itself in this crystal, by 0.66 eV, which would lower the zero-phonon line by as much. In our tests of an earlier version of this method in GaN, emission peaks were 0.15 to 0.9 eV too low, or 4 to 26% of its gap.", "At a charge of −5 the correction for the cell's size is 4.7 eV. It takes the charge as a point, and hasn't been tested here at so high a charge, so what rests on that state is less sure than usual.", "At a charge of −4, but for the move of the conduction-band bottom to HSE06's, electrons are bound hardly more deeply than in the perfect crystal, if at all, and may lie on the host. So that charge isn't counted. The closed shell at a charge of −3 came out unstable beside a stable open one, from whose structure it may not have been started. So a lower form or spin of it may have been missed, and its energy and levels aren't settled. Whether a charge more negative than −3 is stable isn't known, since that turns on an energy that this method can't give.", "These numbers aren't settled, and are only for information. The charges that came out stable are +1, 0, −1, −2, −4 and −5. With the Fermi level at the valence-band top, the formation energy came out at 20.60 eV at a charge of −3, 25.83 eV at −4 and 31.72 eV at −5. Counted from the valence-band top, the runs put the level (−2/−4) at 5.58 eV and the level (−4/−5) at 5.89 eV.", "O₂ is taken as no richer than at 1000 K and 1 bar, and all else is at 0 K.", "The size correction reaches 2.1 eV in the first supercell, so the energy at a charge of −3 is less sure. Its structure at a charge of −3 isn't described here, and may differ by bonds that are broken or made. HSE06 often makes so wide a gap too narrow, by a few tenths of an eV or, in the widest, by over 2 eV, so levels may lie further from one edge or both than is given, and one just inside the true gap may be missed. The edges' error also passes into the formation energies of charged states, and of those with a shallow or localised carrier.", "The chemical potentials rest on energies at 0 K in r²SCAN, by our DFT code, of the elements, the host and any competing phases, each relaxed within its symmetry and searched for lower magnetic states in small cells. Those phases were picked from lists of known and predicted crystals by earlier calculations and learned potentials' estimates, so one may have been missed. Unmeasured cells that seem to be only the host with a little of the guest weren't counted.", "The potentials depend on a compound of which our lists have no measured structure. If it isn't really so stable, the defect would usually cost less."], "on HSE06": ["Our DFT code then relaxed the perfect cell and seven of the defect's structures in HSE06, on the same lattice. The perfect cell's atoms moved by up to 0.01 Å, which gained 0.02 eV, and the defect's structures were given the same moves beforehand. The valence-band top and the gap of 6.28 eV are HSE06's by our DFT code for the crystal's own cell, whose atoms were relaxed likewise, but on a k-mesh and with its symmetry kept. That widened the gap by 0.03 eV.", "The study in r²SCAN has these doubts. At a charge of −4, but for the move of the conduction-band bottom to HSE06's, electrons are bound hardly more deeply than in the perfect crystal, if at all, and may lie on the host. So that charge isn't counted. The closed shell at a charge of −3 came out unstable beside a stable open one, from whose structure it may not have been started. So a lower form or spin of it may have been missed, and its energy and levels aren't settled. Whether a charge more negative than −3 is stable isn't known, since that turns on an energy that this method can't give. The hybrid started only from its structures, so a level beside a charge of −3 and −4 isn't settled here either.", "At each structure's end our DFT code searched for a lower electronic state, with the net spin free. The atoms were held in that search, so it can miss a state that is lower only once they have moved. For the states that count it found none more than 0.03 eV lower.", "With r²SCAN, VASP also relaxed the states that are stable or nearly so in a larger supercell, of 160 atoms whose images lie 12.0 Å apart, and corrected them likewise. That changed their energies by +0.09 eV at +1, +0.06 eV at 0, +0.05 eV at −1, −0.07 eV at −2, −0.11 eV at −3, −0.40 eV at −4 and −0.46 eV at −5. HSE06 wasn't run in that cell, and its energies at those charges are given the same changes. A still larger cell might move a level by up to as much again, either way. Any other charge takes the change of the nearest one that was repeated.", "As the Fermi level rises through the gap, the defect's charge seems to go from +1 to 0, then −1, then −2, then −4, then −5. (+1/0) lies 3.67 eV above the valence-band top and 2.62 eV below the conduction-band bottom. (0/−1) lies 4.21 eV above the valence-band top and 2.07 eV below the conduction-band bottom. (−1/−2) lies 5.08 eV above the valence-band top and 1.21 eV below the conduction-band bottom. (−2/−4) isn't settled, and came out 5.51 eV above the valence-band top and 0.77 eV below the conduction-band bottom. It takes more than one electron at once (negative U), and there the charge −3 lies 0.47 eV higher. (−4/−5) isn't settled, and came out 5.80 eV above the valence-band top and 0.48 eV below the conduction-band bottom.", "Counting from the valence-band top, the study from r²SCAN's energies, in HSE06's gap of 6.25 eV on r²SCAN's structure, has (+1/0) at 3.35 eV; (0/−1) at 4.11 eV; (−1/−2) at 4.87 eV; (−2/−4) at 5.58 eV; (−4/−5) at 5.89 eV. Not all of that study's levels are settled.", "At a charge of +1, it has 3 O at 1.29 Å, where Y had 8 O at 2.30 to 2.44 Å (of which 5 O are now 3.00 to 4.08 Å away), and lies 1.6 Å off the site. At a charge of 0, with one unpaired electron and 60% of the atoms' spin on one C, it has 3 O at 1.37 to 1.40 Å, where Y had 8 O at 2.30 to 2.44 Å (of which 5 O are now 2.92 to 3.85 Å away), and lies 1.3 Å off the site. At a charge of −1, it has 2 O at 1.38 Å, where Y had 8 O at 2.30 to 2.44 Å (of which 6 O are now 2.73 to 3.22 Å away), and lies 0.9 Å off the site. At a charge of −2, with one unpaired electron and 61% of the atoms' spin on one C, it has 3 O at 1.29 to 2.38 Å, where Y had 8 O at 2.30 to 2.44 Å (of which 5 O are now 2.70 to 3.55 Å away), and lies 1.2 Å off the site. At a charge of −4, with one unpaired electron and 56% of the atoms' spin on one C, it has 1 O at 1.45 Å, where Y had 8 O at 2.30 to 2.44 Å (of which 7 O are now 3.02 to 4.98 Å away), and lies 2.6 Å off the site, and 2 O atoms have moved 1.3 to 1.7 Å away from the defect's site.", "The defect's own relaxation in HSE06 gained 0.05 eV at +1, 0.03 eV at 0, 0.03 eV at −1, 0.06 eV at −2, 0.02 eV at −3, 0.02 eV at −4 and 0.02 eV at −5.", "At a charge of 0 the defect can capture a hole from the valence-band top, which frees 3.67 eV. The atoms then move, by 1.9 amu^½ Å in mass-weighted distance, and give 2.45 eV to phonons, so the emission peaks at 1.21 eV. Of that relaxation, 0.41 eV is the correction for the cell's size, mostly for the ions' polarisation beyond it. The motion and its forces are only those within the cell. By the forces that set off that motion, the phonons' mean energy is 95 meV, and so the Huang–Rhys factor is 26. That makes the band 1.14 eV wide at half its height in the cold, and 1.17 eV at 300 K. The two states' parabolas cross 0.15 eV up, which is the classical barrier to capture without light. Any error in HSE06's gap passes into these energies. Stiff modes rule the phonons' mean energy, so the Huang–Rhys factor is a lower bound. This hybrid's light, as it's calculated here, wasn't checked against measurement.", "At a charge of −5 the correction for the cell's size is 4.3 eV. It takes the charge as a point, and hasn't been tested here at so high a charge, so what rests on that state is less sure than usual.", "HSE06 often makes so wide a gap too narrow, by a few tenths of an eV or, in the widest, by over 2 eV, so levels may lie further from one edge or both than is given, and one just inside the true gap may be missed."], "on DD-RSH-CAM": ["Our DFT code then relaxed the perfect cell and eight of the defect's structures in DD-RSH-CAM, on the same lattice. The perfect cell's atoms moved by up to 0.02 Å, which gained 0.08 eV, and the defect's structures were given the same moves beforehand. The valence-band top and the gap of 8.08 eV are DD-RSH-CAM's by our DFT code for the crystal's own cell, whose atoms were relaxed likewise, but on a k-mesh and with its symmetry kept. That widened the gap by 0.01 eV. DD-RSH-CAM's share of exact exchange falls from 100% at short range to 29% at long range, which is the inverse of the crystal's electronic permittivity, and is half way between at 0.3 Å.", "The study in r²SCAN has these doubts. At a charge of −4, but for the move of the conduction-band bottom to HSE06's, electrons are bound hardly more deeply than in the perfect crystal, if at all, and may lie on the host. So that charge isn't counted. The closed shell at a charge of −3 came out unstable beside a stable open one, from whose structure it may not have been started. So a lower form or spin of it may have been missed, and its energy and levels aren't settled. Whether a charge more negative than −3 is stable isn't known, since that turns on an energy that this method can't give. The hybrid started only from its structures and what those became in the other hybrid, so a level beside a charge of −3 and −4 isn't settled here either.", "At each structure's end our DFT code searched for a lower electronic state, with the net spin free. The atoms were held in that search, so it can miss a state that is lower only once they have moved. At a charge of −3 the state that counts is that search's, with opposed moments and no net spin, and lies 0.06 eV below the state with no net spin from which the search began, which is part of its gain on relaxing.", "At a charge of −3 the defect was also relaxed from the structure and spin that it has in HSE06, which gave no clearly lower state that it holds tightly.", "With r²SCAN, VASP also relaxed the states that are stable or nearly so in a larger supercell, of 160 atoms whose images lie 12.0 Å apart, and corrected them likewise. That changed their energies by +0.09 eV at +1, +0.06 eV at 0, +0.05 eV at −1, −0.07 eV at −2, −0.11 eV at −3, −0.40 eV at −4 and −0.46 eV at −5. DD-RSH-CAM wasn't run in that cell, and its energies at those charges are given the same changes. A still larger cell might move a level by up to as much again, either way. Any other charge takes the change of the nearest one that was repeated.", "As the Fermi level rises through the gap, the defect's charge seems to go from +1 to 0, then −1, then −2, then −4, then −5. (+1/0) lies 4.96 eV above the valence-band top and 3.12 eV below the conduction-band bottom. (0/−1) lies 5.46 eV above the valence-band top and 2.61 eV below the conduction-band bottom. (−1/−2) lies 6.32 eV above the valence-band top and 1.76 eV below the conduction-band bottom. (−2/−4) isn't settled, and came out 6.77 eV above the valence-band top and 1.31 eV below the conduction-band bottom. It takes more than one electron at once (negative U), and there the charge −3 lies 0.54 eV higher. (−4/−5) isn't settled, and came out 7.15 eV above the valence-band top and 0.93 eV below the conduction-band bottom.", "Counting from the valence-band top, the study from r²SCAN's energies, in HSE06's gap of 6.3 eV, has (+1/0) at 3.35 eV; (0/−1) at 4.11 eV; (−1/−2) at 4.87 eV; (−2/−4) at 5.58 eV; (−4/−5) at 5.89 eV. That puts (+1/0) 2.90 eV, (0/−1) 2.14 eV, (−1/−2) 1.38 eV, (−2/−4) 0.68 eV and (−4/−5) 0.37 eV below HSE06's conduction-band bottom. Not all of that study's levels are settled.", "At a charge of +1, it has 3 O at 1.27 Å, where Y had 8 O at 2.30 to 2.46 Å (of which 5 O are now 3.01 to 4.13 Å away), and lies 1.6 Å off the site. At a charge of 0, with one unpaired electron and 61% of the atoms' spin on one C, it has 3 O at 1.35 to 1.39 Å, where Y had 8 O at 2.30 to 2.46 Å (of which 5 O are now 2.92 to 3.90 Å away), and lies 1.4 Å off the site. At a charge of −1, it has 2 O at 1.35 Å, where Y had 8 O at 2.30 to 2.46 Å (of which 6 O are now 2.77 to 3.24 Å away), and lies 0.9 Å off the site. At a charge of −2, with one unpaired electron and 62% of the atoms' spin on one C, it has 3 O at 1.26 to 2.41 Å, where Y had 8 O at 2.30 to 2.46 Å (of which 5 O are now 2.73 to 3.57 Å away), and lies 1.2 Å off the site. At a charge of −4, with one unpaired electron and 57% of the atoms' spin on one C, it has 1 O at 1.44 Å, where Y had 8 O at 2.30 to 2.46 Å (of which 7 O are now 3.03 to 4.96 Å away), and lies 2.6 Å off the site, and 2 O atoms have moved 1.3 to 1.7 Å away from the defect's site.", "The defect's own relaxation in DD-RSH-CAM gained 0.21 eV at +1, 0.15 eV at 0, 0.09 eV at −1, 0.15 eV at −2, 0.15 eV at −3, 0.06 eV at −4 and 0.06 eV at −5.", "At a charge of 0 the defect can capture a hole from the valence-band top, which frees 4.96 eV. The atoms then move, by 2.0 amu^½ Å in mass-weighted distance, and give 2.65 eV to phonons, so the emission peaks at 2.32 eV. Of that relaxation, 0.43 eV is the correction for the cell's size, mostly for the ions' polarisation beyond it. The motion and its forces are only those within the cell. By the forces that set off that motion, the phonons' mean energy is 104 meV, and so the Huang–Rhys factor is 25. That makes the band 1.24 eV wide at half its height in the cold, and 1.26 eV at 300 K. The two states' parabolas cross 0.51 eV up, which is the classical barrier to capture without light. Any error in DD-RSH-CAM's gap passes into these energies. Stiff modes rule the phonons' mean energy, so the Huang–Rhys factor is a lower bound. This hybrid's light, as it's calculated here, wasn't checked against measurement.", "At a charge of −5 the correction for the cell's size is 4.3 eV. It takes the charge as a point, and hasn't been tested here at so high a charge, so what rests on that state is less sure than usual.", "In our tests on oxides of Zn, Cd or main-group metals, DD-RSH-CAM's gap was usually wider than the measured one, in nine of them by 0.7 eV on average. So this gap may be too wide, and levels may lie nearer one edge or both than is given."]}, "run_times": ["HSE06 single point, with a search for lower states, in our DFT code (80 atoms): 19 s on one H200.", "HSE06 relaxation, with a search for lower states, in our DFT code (80 atoms): 14 s on one H100.", "HSE06 band edges of the host in our DFT code (80 atoms): 66 s on 16 vCPUs (AMD EPYC).", "HSE06 relaxation of the host's own cell in our DFT code (80 atoms): 94 s on 8 vCPUs (AMD EPYC).", "HSE06 band edges of the host in our DFT code (80 atoms): 434 s on 8 vCPUs (Intel Xeon).", "HSE06 relaxation, with a search for lower states, in our DFT code, 8 runs (80 atoms): 387 to 1,638 s each on 8 vCPUs (AMD EPYC, Intel Xeon).", "DD-RSH-CAM single point, with a search for lower states, in our DFT code (80 atoms): 29 s on one H200.", "DD-RSH-CAM relaxation, with a search for lower states, in our DFT code (80 atoms): 17 s on one H200.", "DD-RSH-CAM band edges of the host in our DFT code (80 atoms): 80 s on 16 vCPUs (AMD EPYC).", "DD-RSH-CAM relaxation of the host's own cell in our DFT code (80 atoms): 570 s on 8 vCPUs (Intel Xeon).", "DD-RSH-CAM band edges of the host in our DFT code (80 atoms): 540 s on 8 vCPUs (Intel Xeon).", "DD-RSH-CAM relaxation, with a search for lower states, in our DFT code, 9 runs (80 atoms): 596 to 4,003 s each on 8 vCPUs (AMD EPYC, Intel Xeon).", "HSE06 single point, with a search for lower states, in our DFT code (80 atoms): 145 s on 8 vCPUs (AMD EPYC).", "DD-RSH-CAM single point, with a search for lower states, in our DFT code (80 atoms): 328 s on 8 vCPUs (Intel Xeon).", "HSE06 single point of a reference in our DFT code, 2 runs (2 to 4 atoms): 24 to 32 s each on 8 vCPUs (AMD EPYC).", "r²SCAN single point, with a search for lower states, in our DFT code, 7 runs (80 atoms): 31 to 249 s each on 8 vCPUs (AMD EPYC, Intel Xeon).", "r²SCAN single point of a reference in our DFT code, 2 runs (2 to 4 atoms): 4 to 11 s each on 8 vCPUs (AMD EPYC, Intel Xeon).", "G₀W₀ of the host in our DFT code (80 atoms): 156 s on 16 vCPUs (Intel Xeon).", "G₀W₀ of a doped supercell in our DFT code, 3 runs (80 atoms): 49 to 198 s each on 16 vCPUs (AMD EPYC, Intel Xeon)."]}